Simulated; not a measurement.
{"formula": "TlCrRuO6", "space_group": "P312", "property": "magnetic ordering temperature, exchange couplings and magnons", "method": {"name": "r²SCAN linear response, with a classical Monte Carlo", "program": "The DFT code and UppASD 6.0.2"}, "notes": ["These values belong to the calculated collinear order, which may well not be the real one, and another order would have others.", "The spins are turned slightly, with all the electrons free to relax, and the energy is mapped on E = −Σ J e·e over pairs of unit vectors, so a positive J favours parallel spins.", "The model leaves out anisotropy, which can hold a collinear order against a small gain.", "The Curie–Weiss temperature is much rougher than an ordering temperature, and can have the wrong sign where couplings compete.", "A coupling's neighbours are the number of such pairs that an atom of its first site has, on average.", "The values leave out spin–orbit coupling.", "The remaining notes are on the crystal's structure and ground state.", "The magnetic orders were compared without spin–orbit coupling, which is strong on Ru, and can change which is lowest.", "r²SCAN can choose the wrong magnetic order, or give one to a crystal that really has none."], "caution": "Some of these results are doubtful; see the notes after them.", "values": {"neel_temperature_K": null, "mean_field_temperature_K": null, "curie_weiss_temperature_K": -242, "model_keeps_the_order": false, "magnon_bandwidth_meV": null, "mean_spins_with_what_they_induce_μB": {"Cr": 1.84, "Ru": 2.67}, "chief_couplings": [{"pair": "Cr–Ru", "distance_Å": 2.92, "neighbours": 1, "spins": "opposed", "J_meV": -22.5}, {"pair": "Cr–Ru", "distance_Å": 2.92, "neighbours": 2, "spins": "parallel", "J_meV": 8.4}, {"pair": "Cr–Ru", "distance_Å": 5.56, "neighbours": 2, "spins": "opposed", "J_meV": -1.1}, {"pair": "Cr–Ru", "distance_Å": 5.56, "neighbours": 2, "spins": "parallel", "J_meV": 0.8}, {"pair": "Cr–Ru", "distance_Å": 5.56, "neighbours": 2, "spins": "opposed", "J_meV": -0.8}, {"pair": "Cr–Ru", "distance_Å": 5.85, "neighbours": 3, "spins": "opposed", "J_meV": -1.6}, {"pair": "Ru–Ru", "distance_Å": 4.73, "neighbours": 2, "spins": "opposed", "J_meV": -4.4}, {"pair": "Ru–Ru", "distance_Å": 5.06, "neighbours": 6, "spins": "67% opposed", "J_meV": -10.3}, {"pair": "Ru–Ru", "distance_Å": 6.93, "neighbours": 6, "spins": "33% opposed", "J_meV": -1.1}, {"pair": "Ru–Ru", "distance_Å": 6.93, "neighbours": 6, "spins": "33% opposed", "J_meV": -0.3}]}, "structure": {"cell": {"a": 5.065, "c": 4.73}, "sites": [["Tl", "1a", 0, 0, 0], ["Cr", "1d", "1/3", "2/3", 0.5], ["Ru", "1f", "2/3", "1/3", 0.5], ["O", "6l", 0.3653, -0.0057, 0.7214]], "relaxed_in": "r²SCAN", "starting_structure": "a calculated one from the Alexandria database"}, "ground_state": {"method": "r²SCAN", "program": "dft", "energy_above_hull_meV_per_atom": 76, "magnetic_order": "antiferromagnetic", "kind_of_order_is_decided_in_this_method": false}, "notes_on_the_results": {"notes": ["In this calculation it is an insulator, with a gap of 0.42 eV. That is judged on a k-mesh, between whose points so narrow a gap may close. The moment on O (0.18 μB) counts as induced, and not as a spin. Induced moments are by Hirshfeld's partitioning.", "All of one atom's couplings add up to: Cr +49.8, Ru +74.7 meV. In such a sum each counts as positive where it favours this order. The model fades them out between 7 and 14 Å, and each sum is of the faded ones, though the chief couplings are given whole. Pairs that the crystal's symmetry relates have different couplings in this order, which no Heisenberg model on a rigid lattice would give. One cause may be that the order strains the cell, so that the pairs' lengths differ from those listed by up to 0.10 Å. The couplings are therefore averaged for all but the magnons, and then add up to: Cr +2.38, Ru +31.0 meV. In the model, parallel spins lie 33 meV per spin above this order, with the structure held.", "Cooled in UppASD, the model ends in a spiral or canted state, 3.1 meV per spin below this order. That gain is 26.8% of the cooled state's energy. In that state the Ru–Ru pairs at 5.06 Å that are parallel in this order have a mean cosine of −0.48, and the Ru–Ru pairs at 5.06 Å that are opposed in this order have a mean cosine of −0.48.", "In a classical Monte Carlo (UppASD) the cooled state orders at 72 K, against 148 K in mean field. Since that state isn't the collinear order that was calculated, neither of its temperatures is given as a value. Couplings from small turns may not hold so far from the calculated order, so they suggest only that turning some spins would lower it.", "The response is on a k-mesh of 147 points, with a smearing of 0.05 eV.", "With the same couplings, quantum spins that all had one S would have mean-field and Curie–Weiss temperatures (S + 1)/S times as large as these classical ones. But the model's moments differ in size, and if the real spins do too, no such factor holds.", "For Cr, Mn, Fe and Ni, r²SCAN's couplings are usually too strong (judging by Alaei et al., arXiv:2504.15764). Classical spins order too low, which partly hides that in the temperature.", "The remaining notes are on the crystal's structure and ground state.", "The magnetic order is undecided, since the states that were compared may fill their orbitals differently.", "In its magnetic order, a distortion strains the crystal by up to 0.9% and shifts atoms by up to 0.04 Å, which is averaged out in the structure that is given.", "Without a U, the gap in r²SCAN of a compound with moments on an open d shell can be several times too narrow."]}, "run_times": {"this_property": ["r²SCAN single point (18 atoms, 81 k-points, spin-polarised, light settings): 14 s on 16 vCPUs (Intel Xeon).", "r²SCAN single point with exchange couplings (18 atoms, 147 k-points, spin-polarised): 3.0 min on 16 vCPUs (Intel Xeon).", "UppASD, classical Heisenberg Monte Carlo temperature scan with the model's ground state and spin waves (4 spins and 422 couplings per cell, supercells of some thousands of spins): 2.5 min on 2 vCPUs (AMD EPYC).", "Together these used 57 vCPU-minutes."]}}